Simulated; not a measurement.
{"material": "Im-3m V(100) on Fm-3m HoS(100)", "family": "joints between two conductors", "design": {"substrate": "HoS", "film": "V", "fit": 1}, "method": "One abrupt interface between two stoichiometric slabs in vacuum, at 0 K, with the film strained to the substrate. Indices are on the axes of each space group's standard setting. Each crystal was relaxed beforehand in r²SCAN+rVV10 in VASP. The learned potential PET-MAD ranked its faces and endings, and with D3 chose the arrangement, and but for magnetic metals and some other magnets set the film's thinning and inner displacements and each slab's far face, which DFT holds as they are. r²SCAN+rVV10 in our DFT code (PAW, 480 eV, dipole correction) relaxed up to 6 Å on each side of the interface, and the same atoms of each slab alone, for up to three pairs of endings. The values are those of the pair with the highest work of separation less the cost of its two cuts, which is the potential's less what the bare slabs gain in DFT.", "check_against_measurements": {"summary": "The works were compared with published values for 30 pairs. The 6 pairs of solid elements, whose values rest on estimated surface energies, were 0.27 J/m² off (root mean square), but the 24 of a metal on a carbide, nitride or boride, mostly measured as liquid drops and then raised by 28% (the median by which the solid metals' calculated surface energies exceed their liquids' measured surface tensions), were 1.3 J/m² too high on average, and their differences hardly beat predicting none (1.15 against 1.26 J/m²). The work functions of 41 faces, nearly all of elements, were 0.31 eV off, and 0.11 eV too low on average. Works between other compounds, and the distance, are unchecked. About a fifth of the library was added after this comparison: most of its magnets, ordered alloys and semimetals, every crystal of over 24 atoms, and those with Pr, Nd or a noble gas.", "properties": {"work of separation": {"bar": "missed, with an error in a change of 1.18 J/m², against a bar of 0.45 and 1.44 for predicting no change", "least_change_taken_as_resolved": "1.45 J/m²"}, "contact potential": {"bar": "missed, with an error in a change of 0.41 eV, against a bar of 0.30 and 0.82 for predicting no change", "least_change_taken_as_resolved": "0.45 eV"}}}, "warnings": ["V is taken to have no magnetic order, and so has no spin here, whether or not r²SCAN would give it a moment.", "The 4f electrons of Ho are held in the core, as for a trivalent atom, by pslibrary's PAW files with an added f projector that was set by agreement with VASP.", "Nothing tests how far the two crystals would react in time, or whether this interface could be grown. Other faces, endings or oxygen contents can give very different values."], "caution": "Some of these results are doubtful; see the notes after them.", "substrate": {"formula": "HoS", "space_group": "Fm-3m", "lattice_lengths_A": [5.457, 5.457, 5.457], "face": "(100)", "cells_in_the_ending": 1, "outer_planes_before_relaxing": "HoS, HoS at 2.7 Å", "on_the_relaxed_bare_face": "each element's outermost atom lies at a depth of 0.0 Å for S and 0.3 Å for Ho", "bare_work_function_eV": 2.33}, "film": {"formula": "V", "space_group": "Im-3m", "lattice_lengths_A": [2.979, 2.979, 2.979], "face": "(100)", "cells_in_the_ending": 1, "outer_planes_before_relaxing": "V, V at 1.5 Å, V at 3.0 Å", "note": "The lattice lengths are the unstrained crystal's, and the bare levels the strained film's.", "bare_work_function_eV": 3.74}, "fit": "8 cells of V(100) on 5 of HoS(100), with [011] along [01-3], in 74.5 Å² and 114 atoms; the film is strained by +2.4% and +2.4% in the plane and −2.2% along its normal", "values": {"work_of_separation_J_per_m2": 1.95, "shortest_distance_across_A": 2.36, "contact_potential_eV": 1.42}, "standard_errors": {}, "definitions": {"work_of_separation_J_per_m2": "The energy to part the interface into two relaxed slabs, with the film still strained.", "shortest_distance_across_A": "The shortest distance between an atom of the substrate and one of the film.", "contact_potential_eV": "The film's work function less the substrate's, on the bare faces that join."}, "search": ["the learned potential PET-MAD, with D3's dispersion, relaxed 32 placings, and has a work of separation of 2.03 J/m² for this one", "HoS ends, before relaxing and in one cell of its face, in HoS, HoS at 2.7 Å", "the potential has no spin, and was given Y in place of Ho"], "other_endings": [], "bonding": "shortest distance across 2.36 Å (V–S, the film's atom first); contacts within 1.17 times their covalent radii and 0.7 Å of both atoms' shortest: V–S 12.1 per nm² at 2.36–2.83 Å, V–Ho 17.5 per nm² at 2.85–3.64 Å", "structure": {"cell_A": [[3.859, 7.718, 0.0], [-7.718, 3.859, 0.0], [0.0, 0.0, 38.4]], "symbols": "Ho S Ho S Ho S Ho S Ho S Ho S Ho S Ho S Ho S Ho S Ho S Ho S Ho S Ho S Ho S Ho S Ho S Ho S Ho S Ho S Ho S Ho S Ho S Ho S Ho S V V V V V V V V V V V V V V V V V V V V V V V V V V V V V V V V V V V V V V V V V V V V V V V V V V V V V V V V V V V V V V V V", "substrate_atoms": 50, "positions_from_the_learned_potential_A": [[-3.86, 3.86, 7.77], [-1.93, 5.79, 7.46], [-1.93, 5.79, 10.33], [-3.86, 3.86, 10.41], [-3.86, 3.86, 13.12], [-1.93, 5.79, 13.12], [-1.93, 5.79, 15.92], [-3.85, 3.85, 15.86], [-3.91, 3.9, 18.62], [-1.92, 5.72, 18.73], [-3.86, 7.72, 7.77], [-1.93, 9.65, 7.46], [-1.93, 9.65, 10.33], [-3.86, 7.72, 10.41], [-3.86, 7.72, 13.12], [-1.93, 9.65, 13.12], [-1.93, 9.65, 15.92], [-3.85, 7.72, 15.86], [-3.89, 7.66, 18.62], [-1.99, 9.65, 18.73], [-0.0, 0.0, 7.77], [-5.79, 5.79, 7.46], [-5.79, 5.79, 10.33], [-0.0, 0.0, 10.41], [0.0, 0.0, 13.12], [-5.79, 5.79, 13.12], [-5.78, 5.79, 15.85], [3.86, 7.72, 15.86], [-7.67, 3.92, 18.61], [-5.78, 5.79, 18.53], [-0.0, 3.86, 7.77], [1.93, 5.79, 7.46], [1.93, 5.79, 10.33], [-0.0, 3.86, 10.41], [-0.0, 3.86, 13.12], [1.93, 5.79, 13.12], [1.94, 5.79, 15.92], [-0.0, 3.87, 15.86], [0.07, 3.82, 18.61], [2.0, 5.79, 18.72], [-0.0, 7.72, 7.77], [-1.93, 1.93, 7.46], [-1.93, 1.93, 10.33], [-0.0, 7.72, 10.41], [-0.0, 7.72, 13.12], [-1.93, 1.93, 13.12], [-1.92, 1.93, 15.92], [0.0, 7.72, 15.93], [0.01, 7.72, 18.73], [-1.92, 2.0, 18.72], [-1.89, 8.69, 30.94], [-4.78, 2.9, 29.67], [-1.89, 8.69, 28.2], [-3.82, 9.65, 26.7], [-1.93, 8.71, 25.33], [-3.83, 9.66, 23.78], [-1.98, 8.67, 22.48], [-3.82, 9.65, 20.83], [-3.82, 4.83, 30.94], [-2.85, 6.76, 29.67], [-3.82, 4.83, 28.2], [-5.75, 5.8, 26.7], [-3.84, 4.84, 25.24], [-5.76, 5.79, 23.68], [-3.85, 4.76, 22.15], [-5.77, 5.8, 20.91], [-0.93, 5.8, 30.94], [0.04, 7.73, 29.67], [-0.92, 5.8, 28.2], [-2.85, 6.76, 26.7], [-0.95, 5.77, 25.33], [-2.91, 6.72, 23.81], [-0.92, 5.7, 22.47], [-2.47, 6.52, 20.98], [1.97, 6.76, 30.94], [-0.93, 0.97, 29.67], [1.97, 6.76, 28.2], [0.04, 7.73, 26.7], [2.0, 6.74, 25.33], [0.03, 7.72, 24.03], [2.05, 6.78, 22.48], [0.03, 7.7, 21.55], [-2.85, 1.94, 30.94], [-1.89, 3.87, 29.67], [-2.85, 1.94, 28.2], [-4.78, 2.9, 26.7], [-2.84, 1.97, 25.33], [-4.83, 2.94, 23.81], [-2.89, 2.02, 22.48], [-1.17, 10.19, 20.98], [0.04, 2.9, 30.94], [1.0, 4.83, 29.67], [0.04, 2.9, 28.2], [-1.89, 3.87, 26.7], [0.05, 2.9, 25.25], [-1.9, 3.87, 23.78], [0.04, 2.97, 22.15], [-1.92, 3.86, 20.83], [-4.78, 7.73, 30.94], [-3.82, 9.66, 29.67], [-4.78, 7.73, 28.2], [1.01, 4.83, 26.7], [-4.79, 7.71, 25.24], [1.03, 4.79, 23.81], [-4.73, 7.71, 22.15], [1.22, 5.23, 20.98], [-6.71, 3.87, 30.94], [-5.75, 5.8, 29.67], [-6.71, 3.87, 28.2], [-0.92, 0.97, 26.7], [-6.71, 3.89, 25.24], [-0.9, 1.01, 23.81], [-6.8, 3.88, 22.15], [-1.36, 1.21, 20.98]], "relaxed_positions_A": [[-3.86, 3.86, 7.77], [-1.93, 5.79, 7.46], [-1.93, 5.79, 10.33], [-3.86, 3.86, 10.41], [-3.86, 3.86, 13.12], [-1.93, 5.79, 13.12], [-1.93, 5.77, 15.92], [-3.86, 3.85, 15.83], [-3.92, 3.91, 18.55], [-1.92, 5.73, 18.67], [-3.86, 7.72, 7.77], [-1.93, 9.65, 7.46], [-1.93, 9.65, 10.33], [-3.86, 7.72, 10.41], [-3.86, 7.72, 13.12], [-1.93, 9.65, 13.12], [-1.94, 9.65, 15.92], [-3.85, 7.71, 15.83], [-3.91, 7.65, 18.55], [-1.98, 9.65, 18.67], [-0.0, 0.0, 7.77], [-5.79, 5.79, 7.46], [-5.79, 5.79, 10.33], [-0.0, 0.0, 10.41], [0.0, 0.0, 13.12], [-5.79, 5.79, 13.12], [-5.78, 5.79, 15.83], [3.85, 7.72, 15.83], [-7.66, 3.93, 18.55], [-5.78, 5.79, 18.45], [-0.0, 3.86, 7.77], [1.93, 5.79, 7.46], [1.93, 5.79, 10.33], [-0.0, 3.86, 10.41], [0.0, 3.86, 13.12], [1.93, 5.79, 13.12], [1.95, 5.79, 15.92], [0.01, 3.87, 15.83], [0.08, 3.81, 18.55], [1.99, 5.79, 18.66], [-0.0, 7.72, 7.77], [-1.93, 1.93, 7.46], [-1.93, 1.93, 10.33], [-0.0, 7.72, 10.41], [0.0, 7.72, 13.12], [-1.93, 1.93, 13.12], [-1.93, 1.94, 15.92], [0.0, 7.72, 15.91], [0.01, 7.72, 18.7], [-1.92, 1.99, 18.67], [-1.91, 8.69, 30.88], [-4.8, 2.9, 29.61], [-1.91, 8.69, 28.13], [-3.84, 9.65, 26.64], [-1.95, 8.7, 25.26], [-3.84, 9.65, 23.73], [-2.03, 8.64, 22.43], [-3.83, 9.65, 20.76], [-3.84, 4.83, 30.88], [-2.87, 6.76, 29.61], [-3.84, 4.83, 28.13], [-5.77, 5.79, 26.64], [-3.86, 4.84, 25.17], [-5.77, 5.79, 23.55], [-3.87, 4.73, 22.09], [-5.77, 5.79, 20.81], [-0.95, 5.79, 30.88], [0.02, 7.72, 29.61], [-0.94, 5.79, 28.13], [-2.87, 6.76, 26.64], [-0.96, 5.75, 25.26], [-2.93, 6.71, 23.75], [-0.9, 5.67, 22.43], [-2.51, 6.45, 20.93], [1.95, 6.76, 30.88], [-0.95, 0.97, 29.61], [1.95, 6.76, 28.13], [0.02, 7.72, 26.64], [1.99, 6.74, 25.26], [0.02, 7.72, 23.98], [2.07, 6.8, 22.43], [0.02, 7.72, 21.55], [-2.88, 1.93, 30.88], [-1.91, 3.86, 29.61], [-2.87, 1.93, 28.13], [-4.8, 2.9, 26.64], [-2.85, 1.98, 25.26], [-4.85, 2.96, 23.76], [-2.92, 2.05, 22.43], [-1.25, 10.25, 20.93], [0.02, 2.9, 30.88], [0.98, 4.83, 29.61], [0.02, 2.9, 28.13], [-1.91, 3.86, 26.64], [0.05, 2.89, 25.17], [-1.91, 3.86, 23.73], [0.05, 2.99, 22.08], [-1.92, 3.87, 20.76], [-4.8, 7.72, 30.88], [-3.84, 9.65, 29.61], [-4.8, 7.72, 28.13], [0.99, 4.83, 26.64], [-4.81, 7.69, 25.17], [1.03, 4.77, 23.75], [-4.71, 7.69, 22.08], [1.3, 5.19, 20.93], [-6.73, 3.86, 30.88], [-5.77, 5.79, 29.61], [-6.73, 3.86, 28.13], [-0.94, 0.97, 26.64], [-6.72, 3.89, 25.17], [-0.89, 1.01, 23.75], [-6.83, 3.89, 22.09], [-1.32, 1.28, 20.93]], "largest_force_eV_per_A": 0.07}, "notes_on_the_results": {"known_limit": "Where our DFT code holds a lanthanide's 4f shell in the core, it uses pslibrary's PAW files with an added f projector. That projector was set by agreement with VASP, so a repeat in VASP isn't wholly independent. "}, "run_times": ["structure search with the learned potential PET-MAD and D3 (114 atoms): 199 s on 16 vCPUs (AMD EPYC).", "r²SCAN+rVV10 relaxation of a slab in our DFT code, 3 runs (50 to 114 atoms): 40 to 493 s each on 16 vCPUs (AMD EPYC).", "r²SCAN+rVV10 single point of a slab in our DFT code, 3 runs (50 to 114 atoms): 30 to 271 s each on 16 vCPUs (AMD EPYC)."]}